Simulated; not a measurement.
{"formula": "CoRh2Ge4", "space_group": "C2/m", "property": "orbital make-up of the electronic states", "method": {"name": "r²SCAN, with Löwdin's projections of the states", "program": "our DFT code", "known_error": "In our tests on 61 crystals, our DFT code and VASP agreed within 0.05 eV on a centre and 1 point on a share nine times in ten, but another choice of orbitals often changes a share by 10 to 60% of itself, and typically moves a centre by 0.1 eV, or by 0.3 for an early metal's d and 0.7 for a metal's p."}, "notes": ["Our DFT code projects the states on free atoms' orbitals, made orthogonal by Löwdin's method, and our own script averages over energy, so counts and shares are approximate.", "A shell's centre is the mean energy of the middle 80% of its filled states, over all its element's atoms, and its marks are the means around their 10% and 90% points. Its count includes its share of the bonds, so a formally empty shell has one too.", "Energies are from the Fermi level, and states are counted down to −12 eV, or −17 for Ge 4s and Ge 4p. A shell may have gaps between its marks, so its centre is a mean and needn't be a level. Weight in a distant band can pull a mark far out, and the centre too.", "Densities of states are of both spins, and are converged to about 5%, except beside narrow peaks and in dips. Those at the Fermi level are averaged over about 0.1 eV, so beside a steep edge they take in its tail.", "The rest of the states lies in shells that aren't named, such as most elements' outer s, or in no orbital, as between the atoms. Most metals' empty p shells aren't projected on, so their neighbours' counts and shares take in part of that weight.", "The remaining notes are on the crystal's structure and ground state.", "r²SCAN puts the magnetic metals Cr, Fe and Co too low in energy beside many of their compounds, so one that has been made can seem unstable, most of all where that element is among its competing phases."], "caution": "The crystal's structure or ground state is in some doubt; see the notes after the results.", "structure": {"cell": {"a": 11.916, "b": 3.337, "c": 6.274, "beta": 115.74}, "sites": [["Co", "2a", 0, 0, 0], ["Rh", "4i", 0.2566, 0, 0.3084], ["Ge", "4i", 0.1499, 0, 0.8532], ["Ge", "4i", 0.4095, 0, 0.7135]], "relaxed_in": "r²SCAN", "starting_structure": "a calculated one from the Alexandria database"}, "values": {"filled_shells": {"Co 3d": {"electrons_per_atom": 8.0, "centre_eV": -1.91, "lower_mark_eV": -3.8, "upper_mark_eV": -0.7}, "Rh 4d": {"electrons_per_atom": 8.4, "centre_eV": -2.85, "lower_mark_eV": -5.3, "upper_mark_eV": -1.0}, "Ge 4s": {"electrons_per_atom": 1.5, "centre_eV": -8.59, "lower_mark_eV": -10.9, "upper_mark_eV": -3.7}, "Ge 4p": {"electrons_per_atom": 2.5, "centre_eV": -3.43, "lower_mark_eV": -7.4, "upper_mark_eV": -0.9}}, "states_at_the_fermi_level_per_eV_per_atom": 0.36, "mean_states_per_eV_per_atom_in_ranges_from_the_fermi_level": {"−1.5 to 0 eV": 0.81, "−0.3 to 0 eV": 0.52, "0 to 0.3 eV": 0.29, "0 to 1.5 eV": 0.32}, "shares_at_the_fermi_level_percent": {"Ge 4p": 38, "Rh 4d": 34, "Co 3d": 19, "Ge 4s": 5, "the rest": 4}, "states_at_the_fermi_level_per_eV_per_atom_of_its_element": {"Co 3d": 0.49, "Rh 4d": 0.43, "Ge 4s": 0.03, "Ge 4p": 0.24}}, "ground_state": {"method": "r²SCAN", "program": "our DFT code", "energy_above_hull_meV_per_atom": 65, "magnetic_order": "antiferromagnetic", "kind_of_order_is_decided_in_this_method": false}, "notes_on_the_results": {"notes": ["Within 1.5 eV of the Fermi level the density of states, per eV and atom and averaged over about 0.1 eV, is highest (1.46) at −1.45 eV. Within 1.5 eV of the Fermi level it is lowest (0.24) at +0.75 eV.", "The remaining notes are on the crystal's structure and ground state.", "The magnetic order is undecided, since the lowest states are too close to rank with confidence. DFT often gives a metal weak moments that the real one lacks, so this one's may not be real."]}, "run_times": {"this_property": ["Our DFT code, r²SCAN single point with density of states (14 atoms, 294 k-points, 1,584-point k-mesh for the density of states, spin-polarised): 2.0 min on 16 vCPUs (AMD EPYC)."]}}